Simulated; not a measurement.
{"step": "HF* → F* + H*", "face": "Cu(111)", "about": "Part of a network of reactions for the thermal atomic layer deposition of Cu on itself. The slab was cut from the crystal at rev-vdW-DF2's lattice (a = 3.608 Å), and is 6.2 Å thick, with its lowest 50% of atoms held. In rev-vdW-DF2's tests of this slab with Cl, CO and an adatom, a finer k-mesh than the energies' moved an energy of adsorption by up to 0.02 eV (1.4%), a wider cell (where the site was the same) by 0.03 eV (2.2%), and more held layers by 0.04 eV (3.0%), where the percentages are of those energies' mean size.", "method": "Plane-wave PAW DFT in our DFT code. rev-vdW-DF2 made the structures and vibrations, from starts that learned potentials proposed, and r²SCAN+rVV10, optB88-vdW and RPBE are single points on those structures. optB88-vdW is close kin to rev-vdW-DF2, so their agreement shows little, and RPBE has no dispersion, so it binds large fragments too weakly. A star marks what is adsorbed. Each fragment is alone in its cell on a clean face, where a film that grows is crowded and rough. Energies are electronic, with no zero-point energy unless they say so. The slab is Cu64, with its lowest 32 atoms held, in a cell of 0.90 nm² by 22.5 Å, with a dipole correction. Its k-mesh is 2×2 shifted for structures and 4×4 shifted for energies, which are extrapolated from a Gaussian smearing of 0.2 eV. Each energy had a search for lower electronic states. rev-vdW-DF2's also tested for a magnet, and the other methods have spin only where it found one. Wavenumbers are with the slab held still, so by the reduced mass the stretch of a bond to one of its atoms is too low, by up to about half where that atom is much the lighter. Reactants and products are each at their lowest found, and apart, from runs that aren't among those timed here. Free molecules and solids were relaxed in rev-vdW-DF2 too, in cells and meshes of their own, and each method has one cutoff for them and the slab. Atoms count as bonded within 1.22 times the sum of their covalent radii plus 0.1 Å, and hollows of different stacking aren't told apart.", "search": "The learned potential PET-MAD began 18 scans and 40 guesses with the bonds half made, and refined the lowest, which it also tried at 24 other places. Another learned potential climbed from 32 copies of the lowest tops. DFT tried 4 of the lowest paths, and a lower one may exist. Moves between sites and conformers are taken to be faster than the step. One calculator jumped between all these structures, which is the likely cause of any warning on its trajectory's energy.", "known_errors": ["Against 15 barriers of small molecules on Ru, Rh, Ir and NiAl, derived from measurements (three are those of functionals that match molecular beams, one of them RPBE), the mean absolute error was 0.41 eV (46% of the mean size) in rev-vdW-DF2, 0.50 (55%) in r²SCAN+rVV10, 0.35 (39%) in optB88-vdW and 0.16 (18%) in RPBE. On average rev-vdW-DF2 put the 7 from the gas 0.56 eV (77%) too low, the 5 splittings on the surface 0.29 eV (31%) too low and the 3 recombinations 0.28 eV (22%) too high. In rev-vdW-DF2, 29 differences between them of over 0.2 eV (0.87 on average) were 58% off, and 86% had the right sign. So rev-vdW-DF2 missed our pass mark (0.2 eV and 25%, with differences under 50% off and 85% right in sign). RPBE met it. Trends between faces are barely tested. No measured case had a halogen, a precursor or a large ligand, or was on Mo or a silicide.", "A random 162 steps were searched again on PET-MAD alone, about three times as hard and from another seed. In rev-vdW-DF2 its top was over 0.1 eV lower (about 14% of a typical barrier) in 24, and that much higher in 11. Only 10 of the lower ones were converged saddles that lead to the products, and those were at most 0.5 eV lower.", "As a test of the program alone, VASP made r²SCAN+rVV10 single points on the same structures for 1099 steps of smaller fragments without spin. Its barriers differed from our DFT code's by a mean 0.004 eV (0.6% of their mean size), and by at most 0.03."], "outcome": "The top is a saddle that was converged on DFT's forces, with a negative curvature along its mode. DFT relaxations from its two sides gave the structures before and after it. Those could stop at 0.05 eV/Å, so either may be a shelf and no true minimum.", "top_above_the_reactants_eV": {"rev-vdW-DF2": 0.85, "r²SCAN+rVV10": 0.77, "optB88-vdW": 0.85, "RPBE": 1.07, "range": "0.30 eV, 34% of their mean size (0.08 eV without RPBE)"}, "top_above_the_free_molecule_eV": {"rev-vdW-DF2": 0.7, "r²SCAN+rVV10": 0.57, "optB88-vdW": 0.68, "RPBE": 1.05, "range": "0.48 eV, 64% of their mean size (0.13 eV without RPBE)", "signs": "agree"}, "reaction_energy_eV": {"rev-vdW-DF2": -0.23, "r²SCAN+rVV10": -0.61, "optB88-vdW": -0.25, "RPBE": 0.12, "range": "0.73 eV, 241% of their mean size (0.38 eV without RPBE)", "signs": "differ, but only by RPBE's"}, "rates": {"about": "By transition-state theory, at kT/h over the highest in free energy of the top and the two sides, with no tunnelling, diffusion or count of equivalent paths. Where two fragments meet, a constant is per site, and is to be multiplied by both coverages. The adsorbate's atoms vibrate harmonically on a rigid slab, with imaginary modes and those under 50 cm⁻¹ raised to that, which understates the entropy of what is loosely bound.", "°C": [200, 300, 400], "forward": {"rev-vdW-DF2_zero_point_change_to_the_top_eV": -0.13, "rev-vdW-DF2_prefactor_over_the_top_at_300_°C_per_s": "4.0e+11", "log10_rate_constant_per_s": {"rev-vdW-DF2": [3.9, 5.2, 6.2], "r²SCAN+rVV10": [4.8, 6.0, 6.8], "optB88-vdW": [3.9, 5.3, 6.2], "RPBE": [1.6, 3.3, 4.5], "range": [3.2, 2.7, 2.3], "range_without_RPBE": [0.9, 0.8, 0.6]}}, "backward": {"rev-vdW-DF2_zero_point_change_to_the_top_eV": -0.08, "rev-vdW-DF2_prefactor_over_the_top_at_300_°C_per_s": "4.7e+13", "log10_rate_constant_per_s": {"rev-vdW-DF2": [2.9, 4.8, 6.2], "r²SCAN+rVV10": [-0.3, 2.2, 4.0], "optB88-vdW": [2.7, 4.7, 6.1], "RPBE": [4.2, 5.9, 7.1], "range": [4.5, 3.7, 3.1], "range_without_RPBE": [3.2, 2.6, 2.2]}}, "from_the_gas": {"about": "Of an ideal gas that is trapped at every collision, and then either leaves or takes this step, on 15 sites a nm².", "collisions_per_site_and_s_at_10_Pa": [18000.0, 16000.0, 15000.0], "log10_chance_per_collision": {"rev-vdW-DF2": [-8.0, -6.8, -6.0], "r²SCAN+rVV10": [-6.5, -5.6, -5.0], "optB88-vdW": [-7.8, -6.7, -5.8], "RPBE": [-11.7, -9.9, -8.6], "range": [5.2, 4.3, 3.6], "range_without_RPBE": [1.5, 1.2, 1.0]}}}, "in_rev-vdW-DF2": {"apart": {"HF*": "no bond to the slab", "F*": "F to 3 Cu", "H*": "H to 3 Cu"}, "along_the_path": {"before": {"eV_against_the_top_on_the_structures_mesh": -0.83, "parting_F1–H2_Å": 0.95, "bonded": "no bond to the slab"}, "top": {"eV_against_the_top_on_the_structures_mesh": 0.0, "parting_F1–H2_Å": 1.49, "bonded": "F to 1 Cu; H to 2 Cu"}, "after": {"eV_against_the_top_on_the_structures_mesh": -1.0, "parting_F1–H2_Å": 2.81, "bonded": "F to 3 Cu; H to 3 Cu"}}, "at_the_top": {"bonds_to_the_slab_Å": {"F1–Cu(s)": [1.99], "H2–Cu(s)": [1.74, 1.75]}, "bader_charge_e": -0.59, "bader_charges_e": {"F1": -0.64, "H2": 0.06}, "work_function_eV": {"clean": 5.02, "with_it": 5.54}, "d_band_centre_of_the_bonded_atoms_when_clean_eV": -2.44, "largest_move_of_a_slab_atom_Å": 0.1, "wavenumbers_cm-1": "783i 41 86 365 735 802", "structure_Å": "F1 0.00 0.00 1.96; H2 0.11 1.22 1.12; Cu(s) 0.10 -0.65 0.08; Cu(s) 1.37 1.67 0.00; Cu(s) -1.17 1.67 0.01"}}, "notes": ["No barrier was sought between the gas and its adsorbed state."], "run_times": ["a search for a fragment's poses with the learned potential PET-MAD (66 atoms): 140 s on 16 vCPUs (Intel Xeon).", "a search for a step's saddles with the learned potential PET-MAD (66 atoms): 442 s on 16 vCPUs (AMD EPYC).", "rev-vdW-DF2 search for a saddle and its ends in our DFT code, with the learned potential PET-MAD choosing the steps, 2 runs (66 atoms): 337 to 980 s each on 16 vCPUs (AMD EPYC, Intel Xeon).", "rev-vdW-DF2 relaxation of a slab in our DFT code (64 atoms): 33 s on 16 vCPUs (AMD EPYC).", "rev-vdW-DF2 single point on a slab in our DFT code, with a search for lower electronic states, 3 runs (64 to 66 atoms): 61 to 384 s each on 16 vCPUs (AMD EPYC, Intel Xeon).", "r²SCAN+rVV10 single point on a slab in our DFT code, with a search for lower electronic states, 2 runs (64 to 66 atoms): 156 to 224 s each on 16 vCPUs (AMD EPYC, Intel Xeon).", "optB88-vdW single point on a slab in our DFT code, with a search for lower electronic states, 2 runs (64 to 66 atoms): 51 to 113 s each on 16 vCPUs (AMD EPYC, Intel Xeon).", "RPBE single point on a slab in our DFT code, with a search for lower electronic states, 2 runs (64 to 66 atoms): 42 to 105 s each on 16 vCPUs (AMD EPYC, Intel Xeon).", "searches for saddles and their ends with a learned potential, and not DFT (66 atoms): 12 s on one shared H100.", "rev-vdW-DF2 force constants of an adsorbate by finite differences in our DFT code (66 atoms): 575 s on 16 vCPUs (Intel Xeon)."]}